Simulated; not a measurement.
{"formula": "Ga4SiO8", "space_group": "C2/m", "property": "point defect", "of": {"defect": "interstitial Si"}, "method": {"name": "HSE06 supercell at one k-point, with the atoms held where r²SCAN left them after a search in PBEsol, and corrected for its size", "program": "VASP 6.6.1, with our DFT code for the band gap and the permittivities, and pydefect 0.10.1 for the correction"}, "notes": ["Charges from +4 to −2 were calculated, in a supercell of 78 atoms whose images lie 9.6 Å apart. There, at one mean-value k-point, away from Γ, VASP relaxed 22 defect structures with PBEsol, and then, with r²SCAN, the best at each charge that the defect held. A relaxation stops, often at its first step in the second functional, once it is predicted to gain under 4 meV more in the first or 8 meV in the second, and that gain is counted. One that runs out of steps may have up to 50 meV left. The size correction (after Kumagai and Oba) uses a static permittivity of 8.8 to 12.5 by axis.", "VASP then ran HSE06 on six of the defect's structures and on the perfect cell, with the atoms held. Those are the states that were stable in r²SCAN or might become so, and the hybrid hasn't tested any other charge. The valence-band top is the perfect cell's highest level, moved by r²SCAN's step from its k-point to the true top, and the gap of 4.6 eV is HSE06's by our DFT code.", "Each charge's spin was chosen at a k-point that splits degenerate levels, and in PBEsol unless another came close there, so a higher one may be the true one. Only its likeliest places were calculated, so a lower one may have been missed. Only the nearest neighbours are listed, so longer bonds may be left out.", "The remaining notes are on the crystal's structure and ground state.", "The gap in r²SCAN is typically 20 to 30% too narrow, by our tests."], "caution": "Some of these results are doubtful; see the notes after them.", "values": {"host_band_gap_eV": 4.59, "stable_charges": [4, 2, 1, 0], "transition_levels": [{"charges": "+4/+2", "above_valence_band_eV": 3.12, "below_conduction_band_eV": 1.48}, {"charges": "+2/+1", "above_valence_band_eV": 3.47, "below_conduction_band_eV": 1.12}, {"charges": "+1/0", "above_valence_band_eV": 3.51, "below_conduction_band_eV": 1.08}]}, "structure": {"cell": {"a": 12.291, "b": 2.942, "c": 9.311, "beta": 126.2}, "sites": [["Ga", "4i", 0.2435, 0, 0.6434], ["Ga", "4i", 0.461, 0, 0.2774], ["Si", "2a", 0, 0, 0], ["O", "4i", 0.1156, 0, 0.7031], ["O", "4i", 0.1523, 0, 0.2066], ["O", "4i", 0.3544, 0, 0.5367], ["O", "4i", 0.4447, 0, 0.0681]], "relaxed_in": "r²SCAN", "starting_structure": "a calculated one from the Alexandria database"}, "ground_state": {"method": "r²SCAN", "program": "our DFT code", "energy_above_hull_meV_per_atom": 65, "magnetic_order": "none"}, "notes_on_the_results": {"notes": ["As the Fermi level rises through the gap, the defect's charge goes from +4 to +2, then +1, then 0. (+4/+2) lies 3.12 eV above the valence-band top and 1.48 eV below the conduction-band bottom. It takes more than one electron at once (negative U), and there the charge +3 lies 0.35 eV higher. (+2/+1) lies 3.47 eV above the valence-band top and 1.12 eV below the conduction-band bottom. (+1/0) lies 3.51 eV above the valence-band top and 1.08 eV below the conduction-band bottom. No negative state was found to be stable in the gap (though the crossing (0/−1) lies only 0.14 eV inside the conduction band).", "Counting from the valence-band top, the study from r²SCAN's energies, in the same gap, has (+4/+2) at 3.05 eV; (+2/+1) at 3.38 eV; (+1/0) at 3.58 eV; (0/−1) at 4.59 eV.", "At a charge of +2, it has 6 O at 1.72 to 2.00 Å, and 2 Ga atoms have moved 1.7 Å away from it. At a charge of +1, with one unpaired electron and 62% of the atoms' spin on two Ga, it has 5 O at 1.67 to 2.01 Å, and 2 Ga atoms have moved 1.7 to 1.9 Å away from it. At a charge of 0, it has 3 O at 1.62 to 1.70 Å, and one O atom has moved 3.0 Å off its site. At a charge of +4, it has 4 O at 1.64 to 1.71 Å, and 2 Ga atoms have moved 1.8 to 1.9 Å away from it.", "The charge +1 is stable by only 0.02 eV, which is within this method's error, so it may not be stable at all. HSE06 often makes so wide a gap too narrow, by a few tenths of an eV or, in the widest, by over 2 eV, so levels may lie further from one edge or both than is given, and one just inside the true gap may be missed."], "on_the_method": {"known_error": "This sort of defect wasn't checked systematically, but donors' levels deeper than 0.1 eV were 0.3 eV from measured ones on average, and anion vacancies' 0.5 eV."}}, "run_times": {"this_property": ["Our DFT code, r²SCAN single point (13 atoms, 81 k-points): 6 s on 4 vCPUs (AMD EPYC).", "Our DFT code, HSE06 single point with band energies (13 atoms, 48 k-points, bands at 1 k-point): 34 s on 16 vCPUs (AMD EPYC).", "Our DFT code, r²SCAN single point with band energies (13 atoms, 144 k-points, bands at 4 k-points): 9 s on 4 vCPUs (AMD EPYC).", "Our DFT code, r²SCAN DFPT Γ-point phonons, permittivity and Born charges with their ground state (13 atoms, 81 k-points, further k-points of its own for the field's response): 24 s on 16 vCPUs (AMD EPYC).", "pydefect, finite-size charge corrections, 31 runs: 2 to 3 s each on 4 vCPUs (AMD EPYC), summing to 80 s.", "Its runs, timed or not, include those on the perfect crystal, and the semilocal search for the defect's structures."]}}